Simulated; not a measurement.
{"formula": "Cs2CdF5", "space_group": "P4/mmm", "property": "electric field gradients and quadrupole couplings", "method": {"name": "r²SCAN", "program": "dft", "known_error": "In our tests on 74 crystals, none a known magnet or with a U, 83 quadrupole couplings lay typically 10% from the measured ones, but small ones can be far off, and in four salts with nearly degenerate d orbitals Fe's Mössbauer splittings were mostly 1.6 to 3 times too large."}, "notes": ["The gradients are for atoms at rest. Vzz is the tensor's principal value of largest size. A coupling is the size of eQVzz/h, for the isotope's tabulated quadrupole moment Q (Stone, IAEA, INDC(NDS)-0833, 2021). A site's number counts its element's sites in the structure's order.", "The gradients are those of the magnetic state, whose order, uneven filling of the orbitals or slight distortion can give a site a gradient or an asymmetry that the structure's symmetry forbids. Where it makes a site's atoms differ, the largest is given. An NQR line leaves out the hyperfine field of that order, which would split it.", "The remaining notes are on the crystal's structure and ground state.", "Without a U, r²SCAN can turn an insulating oxide or halide with moments into a metal.", "r²SCAN can give a metal moments that are too large, or that the real one lacks, and can choose the wrong order."], "caution": "Some of these results are doubtful; see the notes after them.", "structure": {"cell": {"a": 6.456, "c": 4.414}, "sites": [["Cs", "2e", 0, 0.5, 0.5], ["Cd", "1a", 0, 0, 0], ["F", "1b", 0, 0, 0.5], ["F", "4j", 0.228, 0.228, 0]], "relaxed_in": "r²SCAN", "starting_structure": "a calculated one from the Alexandria database"}, "values": {"sites": {"Cs": {"Vzz_1e21_V_per_m2": 8.0, "asymmetry": 0.17, "Vzz_axis": "at right angles to c", "isotope": "133Cs", "quadrupole_coupling_size_MHz": 0.663, "highest_NQR_line_MHz": 0.142}, "Cd": {"Vzz_1e21_V_per_m2": -5.15, "asymmetry": 0.0}, "F1": {"Vzz_1e21_V_per_m2": 8.94, "asymmetry": 0.0}, "F2": {"Vzz_1e21_V_per_m2": 15.5, "asymmetry": 0.03}}}, "ground_state": {"method": "r²SCAN", "program": "dft", "energy_above_hull_meV_per_atom": 33, "magnetic_order": "ferromagnetic", "kind_of_order_is_decided_in_this_method": false}, "notes_on_the_results": {"notes": ["At Cd, F1 and F2, a coarser mesh of k-points may change the gradient by up to a quarter, or by 0.04 × 10²¹ V/m² where it is small.", "The remaining notes are on the crystal's structure and ground state.", "The magnetic order is undecided, since the lowest states are too close to rank with confidence.", "The Cd ions lie on a symmetry axis and, by a rough count from the net moment, may have their d level partly filled. Uniform strains that split it led to no clearly lower state, but no run started from a Jahn–Teller distortion that alternates from ion to ion. So r²SCAN could have missed a gap that needs such a distortion, or an order of the orbitals or charges."]}, "run_times": {"this_property": ["r²SCAN single point with electric field gradients, 2 runs (8 atoms, spin-polarised): 26 s (980 k-points) and 56 s (2,106 k-points) on 16 vCPUs (Intel Xeon)."]}}